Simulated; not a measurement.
{"material": "amorphous Si₄₁H₃₈N₂₁ at 2.170 g/cm³", "nominal_atomic_percent": {"H": 38.0, "N": 21.0, "Si": 41.0}, "how_its_cells_were_made": "Learned potentials (NEPs) cooled 6 melts of about 137 atoms (starting temperature 2900 to 3500 K) at 6.3 to 7.7 K/ps, at the stated density. Of several coolings of each, the amorphous one of lowest energy was annealed by the learned potential PET-MAD. The amorphous ones were 4 from NEP89 and 2 from the NEP fitted to PBEsol. VASP, in r²SCAN+rVV10 without spin, then relaxed each glass's atoms at 0 K. Springs hindered gas molecules from forming while it was hot. The density is an input. So fast a quench leaves far more dangling bonds than a real film has, and the composition may really crystallise or unmix.", "cell": "Number 4 of 6. One cell's values scatter about the glass's.", "atoms_in_the_cell": {"H": 53, "N": 29, "Si": 57}, "structure": {"method": "A learned potential's quench, last relaxed in r²SCAN+rVV10 by our DFT code.", "cubic_cell_side_angstrom": 11.639, "positions_angstrom": {"H": [[9.72, 6.49, 1.48], [11.4, 6.85, 6.27], [0.57, 3.34, 2.84], [7.74, 5.39, 9.26], [11.53, 4.59, 0.94], [4.76, 4.6, 6.78], [6.42, 3.17, 7.49], [7.8, 3.28, 8.78], [9.5, 10.4, 10.6], [8.07, 4.58, 7.4], [10.75, 11.06, 7.12], [7.58, 10.3, 0.31], [11.34, 9.76, 9.25], [3.9, 10.37, 2.96], [5.36, 10.38, 10.06], [10.05, 7.81, 10.0], [8.7, 8.28, 11.4], [11.31, 0.8, 9.09], [10.44, 2.15, 7.13], [5.39, 2.51, 1.27], [2.81, 1.93, 1.87], [11.0, 8.16, 7.94], [0.89, 9.11, 3.98], [1.37, 10.79, 8.32], [7.81, 11.51, 1.99], [0.59, 7.19, 10.03], [4.25, 9.51, 7.71], [5.75, 10.32, 1.38], [1.58, 9.2, 6.38], [2.32, 3.65, 11.48], [5.22, 3.53, 5.33], [11.04, 6.78, 0.35], [2.4, 10.57, 4.39], [7.35, 4.4, 1.19], [6.42, 8.96, 8.95], [8.58, 1.48, 7.44], [11.44, 3.17, 10.4], [1.09, 7.17, 2.9], [7.55, 8.39, 1.46], [2.41, 9.03, 2.45], [8.45, 0.87, 10.18], [9.49, 4.01, 0.15], [2.83, 4.36, 6.26], [9.21, 11.46, 3.63], [9.76, 6.33, 8.11], [3.42, 4.65, 1.6], [1.46, 5.67, 0.12], [5.62, 6.97, 0.54], [10.54, 5.41, 10.24], [3.16, 7.1, 1.25], [3.81, 0.2, 1.14], [10.03, 3.76, 8.57], [8.3, 6.08, 11.41]], "N": [[0.87, 2.77, 5.81], [9.84, 2.17, 4.59], [10.22, 6.64, 4.03], [6.25, 10.74, 3.97], [3.47, 6.25, 3.71], [8.88, 9.21, 7.86], [6.65, 1.38, 5.65], [3.92, 8.52, 5.33], [7.64, 6.22, 2.91], [4.24, 0.7, 8.77], [8.39, 6.81, 6.0], [6.79, 11.29, 8.05], [7.8, 4.26, 4.8], [5.5, 8.25, 2.99], [8.4, 10.94, 5.89], [4.81, 1.49, 3.55], [4.49, 11.38, 5.95], [10.34, 9.09, 5.38], [5.5, 4.3, 3.16], [10.27, 4.53, 5.95], [6.19, 6.62, 7.74], [6.47, 9.06, 6.29], [7.54, 2.32, 2.74], [0.0, 11.51, 4.25], [2.89, 3.47, 3.86], [8.09, 8.68, 4.01], [9.69, 4.2, 2.78], [5.87, 6.45, 4.98], [0.99, 5.28, 4.62]], "Si": [[7.22, 9.62, 7.92], [3.5, 7.68, 9.88], [2.33, 7.99, 5.94], [1.92, 3.97, 5.18], [11.23, 9.81, 4.04], [4.0, 1.08, 7.06], [9.66, 7.76, 8.57], [7.29, 6.82, 9.17], [9.34, 5.87, 2.74], [8.69, 3.18, 3.76], [9.74, 10.09, 6.65], [0.3, 11.38, 0.58], [4.64, 7.39, 4.23], [6.66, 5.27, 3.97], [7.16, 1.27, 10.86], [9.3, 7.8, 4.88], [2.77, 6.67, 7.85], [2.29, 8.3, 1.16], [7.63, 0.57, 6.79], [1.59, 4.77, 8.67], [10.32, 0.8, 3.62], [5.84, 2.65, 2.68], [5.29, 9.95, 2.73], [2.7, 0.04, 0.16], [6.72, 7.21, 6.26], [11.15, 5.81, 5.25], [5.73, 0.03, 9.41], [0.36, 9.69, 10.57], [10.65, 9.71, 1.79], [1.7, 0.21, 4.56], [5.63, 2.62, 6.38], [8.63, 5.04, 6.13], [5.52, 0.46, 4.72], [2.94, 3.54, 10.13], [8.92, 9.69, 0.14], [2.66, 9.57, 10.88], [8.07, 1.21, 1.43], [1.84, 6.68, 4.08], [11.07, 3.57, 1.92], [3.81, 4.69, 3.02], [10.46, 1.43, 1.33], [7.18, 7.86, 2.77], [0.05, 8.09, 0.58], [1.05, 0.58, 8.58], [10.77, 2.87, 5.89], [4.71, 9.69, 6.31], [3.07, 1.83, 3.34], [8.15, 4.61, 11.61], [1.69, 1.36, 6.53], [5.48, 6.73, 10.71], [7.05, 3.42, 10.04], [7.4, 9.94, 4.92], [5.02, 4.56, 9.99], [11.09, 4.28, 9.46], [2.92, 1.26, 9.82], [1.71, 6.29, 10.44], [4.82, 5.57, 7.88]]}}, "density": {"method": "It's an input.", "g_per_cm3": 2.17}, "pressure": {"method": "The static pressure at that density, in r²SCAN+rVV10 by our DFT code.", "known_error": "It was within 1.5 GPa of VASP's in 19 films. It depends on the quench, and isn't a prediction of a deposited film's stress.", "gpa": 3.1}, "thermal_conductivity": {"method": "Calculated by the harmonic theory of Allen and Feldman, in r²SCAN+rVV10 without spin, by our plane-wave PAW DFT code. That relaxed the cell's atoms again at its volume, to 0.003 eV/Å, and found its force constants by perturbation theory, at 500 eV and the k-point (¼, ¼, ¼). They were interpolated to 4×4×4 wavevectors, with the long-ranged forces of the Born charges. A mode's diffusivity sums its couplings to the others by the heat flux, and we gave that sum's delta function a Gaussian's standard deviation of 1.5 meV, which is four spacings of the lower half of the modes. The modes have Bose–Einstein statistics, and the structure is frozen at every temperature. Anharmonicity, the long free paths of sound waves, any electrons' heat and a film's interfaces are left out.", "known_error": "It failed its check, and can read far too low. For 17 films of silicon nitride, silicon and carbon at room temperature, it gave a median 0.7 of the measured value, and 0.4 to 1.0 for eight in ten. It told them apart no better than one constant does. Hydrogenated silicon came out at a third of the measured value, and a bulk diamond-like carbon at under a tenth. Three carbon films read 0.8 to 1.5 at room temperature, and 0.4 to 0.9 at 100 K.", "at_300_k_w_per_m_k": 0.611, "along_x_y_and_z_at_300_k_w_per_m_k": [0.681, 0.719, 0.432], "by_temperature_w_per_m_k": {"100 K": 0.302, "150 K": 0.417, "200 K": 0.5, "250 K": 0.563, "300 K": 0.611, "400 K": 0.678, "500 K": 0.719, "600 K": 0.746}}, "dielectric_response": {"method": "Perturbation theory in r²SCAN+rVV10 by our DFT code, on a shifted 2×2×2 mesh, with the ions' part from the harmonic modes at Γ. One soft mode can dominate that part in a cell.", "known_error": "These weren't checked against measurements, and defect levels in a quenched cell's gap can inflate them. In 16 cells the electronic constant was a median 7% above that of a method in VASP, and the static one 11%.", "electronic_dielectric_constant": 5.45, "static_dielectric_constant": 7.77, "mean_born_charges_e": {"H": -0.49, "N": -2.62, "Si": 1.79}}, "run_times": ["r²SCAN+rVV10 relaxation, perturbation theory with a field and Allen–Feldman sums in our DFT code (139 atoms): 2,162 s on 16 vCPUs (AMD EPYC)."]}